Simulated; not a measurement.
{"formula": "Li3CeNp2Se6", "space_group": "C2/m", "property": "refractive index and optical absorption", "method": {"name": "r²SCAN by independent particles, moved to HSE06's gap, without excitons, local fields, phonons or spin–orbit coupling", "program": "dft", "known_error": "We have no test on magnets, and in our tests on 54 other crystals with direct gaps over 1.2 eV, it missed the refractive index measured below the gap by 3% on average."}, "notes": ["Spin–orbit coupling, which is left out, splits a partly filled f shell, and may change the gap and this spectrum markedly.", "The onsets share the error of HSE06's gap. We have no test on such magnets, and in our tests on four magnetic dioxides of actinides HSE06 missed the measured gap by 0.3 eV on average.", "Coordinates of k are in the reciprocal axes of the conventional cell.", "The remaining notes are on the crystal's structure and ground state.", "r²SCAN leaves the 4f electron of trivalent Ce at the Fermi level, which can make an insulator a metal. A partly filled 4f shell has several states in r²SCAN, and a calculation can end in one that is up to 0.1 eV per atom above the lowest.", "A partly filled 5f shell has several states in r²SCAN, and a calculation can end in one that is up to 0.1 eV per atom above the lowest, with another gap and another ranking of the magnetic orders.", "The ground state's moments on neptunium are the spins alone, without the orbital moments that spin–orbit coupling brings. The real moments on neptunium, and their order, may be quite different, or they may vanish.", "r²SCAN puts the filled 5f levels of neptunium too high and the empty ones too low, so the real gap may be much wider than r²SCAN's.", "With spin–orbit coupling a gap in r²SCAN is usually too narrow, so it needn't be nearer the real one than the gap without.", "r²SCAN can choose the wrong magnetic order, or give one to a crystal that really has none."], "caution": "Some of these results are doubtful; see the notes after them.", "structure": {"cell": {"a": 7.278, "b": 12.648, "c": 6.948, "beta": 110.4}, "sites": [["Li", "2a", 0, 0, 0], ["Li", "4g", 0, 0.3307, 0], ["Ce", "2d", 0, 0.5, 0.5], ["Np", "4h", 0, 0.1663, 0.5], ["Se", "4i", 0.249, 0, 0.758], ["Se", "8j", 0.2463, 0.1684, 0.2431]], "relaxed_in": "r²SCAN", "starting_structure": "a calculated one from the Alexandria database"}, "values": {"refractive_index_at_long_wavelengths": 2.52, "electronic_permittivity": 6.37, "refractive_index_at_589_nm": 3.11, "refractive_index_at_589_nm_by_polarisation": {"perpendicular to the ab plane": 2.62, "along b": 2.94, "along a": 3.68}, "birefringence_at_long_wavelengths": 0.316, "birefringence_at_589_nm": 1.057, "abbe_number": null, "onset_of_direct_absorption_at_1_per_μm_eV": 2.03, "onset_above_band_gap_eV": 0.68, "onset_of_direct_absorption_at_10_per_μm_eV": 2.29, "direct_absorption_at_589_nm_per_μm": 4.5, "efficiency_of_an_ideal_solar_cell_0.5_μm_thick_by_direct_absorption_percent": 15.3}, "ground_state": {"method": "r²SCAN", "program": "dft", "energy_above_hull_meV_per_atom": 6, "magnetic_order": "ferromagnetic", "kind_of_order_is_decided_in_this_method": false}, "notes_on_the_results": {"notes": ["Every transition is moved up by 1.12 eV, which makes the least direct gap 1.74 eV, as in HSE06. The band gap in HSE06 is 1.35 eV, and without phonons nothing is absorbed between the two.", "The transition across r²SCAN's least direct gap, at the zone-boundary point k = (0, 1, 0), is weak: its Kane energy 2|p|²/m is 0.02 eV, as a mean over polarisations. The first transition at that point whose mean Kane energy is 1 eV or more lies 2.47 eV higher.", "Some polarisation reaches 1 per μm at 1.95 eV, and at 2.08 eV all of them do, a spread of 0.12 eV. The first polarisation lies nearly perpendicular to the bc plane and the last along b, 90° apart.", "Up to 9 eV, the mean ε₂, smoothed by 0.1 eV, has peaks of 4.1 at 2.5 eV, 6.9 at 4.9 eV and 10 at 8.0 eV.", "Light of 589 nm lies above the direct gap, so the index there is the real part of a complex one, which we haven't tested and which can change fast with the wavelength. The mean index doesn't rise from 656 nm to 486, where it is 2.83 and 2.73, so it has no Abbe number.", "Sunlight (AM1.5G) offers 34.5 mA/cm² above the band gap of 1.35 eV, of which a film 500 nm thick on a mirror, with no reflection at its front, absorbs 16.0 by direct transitions. With only the radiative loss of a perfect absorber with that gap, a film's efficiency would be 15.3%. With so indirect a gap a real film also absorbs with a phonon's help, as silicon does, and could be far more efficient. That is as uncertain as the absorption near the edge.", "The shift exceeds the gap that it corrects, so the strength of the absorption near the edge is uncertain. Where that absorption is strong, the index is uncertain too, even at long wavelengths. In a magnet one shift for all transitions is crude, and those within an ion's own shell, which colour many such crystals, are missing. With Np, spin–orbit coupling could lower the edge by anything from almost nothing to about 1.2 eV, and no value from this spectrum is corrected for that. If p, d or f levels of Np form a band edge, spin–orbit coupling mixes them, which can brighten a weak or forbidden transition, though not one that parity forbids, and can shrink the spread between polarisations. r²SCAN misplaces the f levels of Ce and Np, so the transitions from or to them are unreliable.", "The remaining notes are on the crystal's structure and ground state.", "The magnetic order is undecided, since the states that were compared may fill their orbitals differently."]}, "run_times": {"this_property": ["HSE06 single point with band energies, with its SCF unconverged, 2 runs (12 atoms, 3×3×3 k-mesh, bands at 5 k-points, spin-polarised): 60 to 83 s each on 16 vCPUs (Intel Xeon).", "PBEsol+U single point, 2 runs (12 atoms, 12 k-points, spin-polarised): 12 s to 6.5 min each on 4 vCPUs.", "PBEsol+U search for the lowest filling of the orbitals (12 atoms, 12 k-points, spin-polarised, light settings): 2.4 min on 4 vCPUs (Intel Xeon).", "HSE06 single point with band energies (12 atoms, 3×3×3 k-mesh, bands at 5 k-points, spin-polarised): 9.3 min on 16 vCPUs (Intel Xeon).", "r²SCAN single point with independent-particle optics, 2 runs (12 atoms, 135 k-points, spin-polarised): 6.1 min (1 k-point for the optics, 55 empty bands) and 13 min (91 empty bands, k·p interpolation between the k-points) on 16 vCPUs.", "Together these used 8.9 vCPU-hours."]}}